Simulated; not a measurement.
{"formula": "ZnRhF5", "space_group": "C2/c", "property": "point defect", "of": {"defect": "interstitial H"}, "method": {"name": "DD-RSH-CAM supercell at one k-point, with the atoms held where r²SCAN left them after a search in PBEsol, and corrected for its size", "program": "VASP 6.6.1, with our DFT code for the band gap and the permittivities, and pydefect 0.10.1 for the correction"}, "notes": ["Charges from +1 to −1 were calculated, in a supercell of 70 atoms whose images lie 9.7 Å apart. There, at one mean-value k-point, away from Γ, VASP relaxed twelve defect structures with PBEsol, and then, with r²SCAN, the best at each charge that the defect held. A relaxation stops, often at its first step in the second functional, once it is predicted to gain under 4 meV more in the first or 8 meV in the second, and that gain is counted. One that runs out of steps may have up to 50 meV left. The size correction (after Kumagai and Oba) uses a static permittivity of 5.1 to 12.5 by axis.", "VASP then ran DD-RSH-CAM on four of the defect's structures and on the perfect cell, with the atoms held. Those are the states that were stable in r²SCAN or might become so, and the hybrid hasn't tested any other charge. The valence-band top is the perfect cell's highest level, moved by r²SCAN's step from its k-point to the true top, and the gap of 6.6 eV is DD-RSH-CAM's by our DFT code. DD-RSH-CAM's share of exact exchange falls from 100% at short range to 31% at long range, which is the inverse of the crystal's electronic permittivity, and is half way between at 0.4 Å. Where a band edge is made of d levels whose shell isn't full, DD-RSH-CAM's gap can be far too wide: by 1 to 3 eV in the monoxides from MnO to NiO (Liu et al., 2020, J. Phys.: Condens. Matter 32, 015502). In our tests it is 0.7 eV too wide in TiO₂, whose shell is empty, and in LiCoO₂, whose cobalt has no moment, it is 6.5 eV where HSE06 gives 4.2.", "Only its likeliest places were calculated, so a lower one may have been missed. Only the nearest neighbours are listed, so longer bonds may be left out.", "The remaining notes are on the crystal's structure and ground state.", "In our tests on compounds of Rh, Ir, Pd, Pt or Au with oxygen or a halogen, the gap in r²SCAN was typically 30 to 50% narrower than HSE06's, which may itself be too wide."], "caution": "Some of these results are doubtful; see the notes after them.", "values": {"host_band_gap_eV": 6.64, "stable_charges": [1, 0, -1], "transition_levels": [{"charges": "+1/0", "above_valence_band_eV": 4.34, "below_conduction_band_eV": 2.3}, {"charges": "0/-1", "above_valence_band_eV": 5.64, "below_conduction_band_eV": 1.0}]}, "structure": {"cell": {"a": 8.333, "b": 6.293, "c": 7.351, "beta": 114.21}, "sites": [["Zn", "4e", 0, 0.4811, 0.25], ["Rh", "4a", 0, 0, 0], ["F", "4e", 0, 0.1179, 0.25], ["F", "8f", -0.035, 0.3059, 0.5337], ["F", "8f", 0.2482, 0.5662, 0.8546]], "relaxed_in": "r²SCAN", "starting_structure": "a calculated one from the Alexandria database"}, "ground_state": {"method": "r²SCAN", "program": "our DFT code", "energy_above_hull_meV_per_atom": 71, "magnetic_order": "none"}, "notes_on_the_results": {"notes": ["As the Fermi level rises through the gap, the defect's charge goes from +1 to 0, then −1. (+1/0) lies 4.34 eV above the valence-band top and 2.30 eV below the conduction-band bottom. (0/−1) lies 5.64 eV above the valence-band top and 1.00 eV below the conduction-band bottom.", "Counting from the valence-band top, the study from r²SCAN's energies, in HSE06's gap of 3.2 eV, has (+1/0) at 2.01 eV; (0/−1) unsettled at 3.02 eV. That puts (+1/0) 1.22 eV below HSE06's conduction-band bottom. That study's energy at a charge of 0 isn't plain r²SCAN's, whose self-interaction tends to spread a carrier. The trapped electron's energy is taken from its orbital, as calculated in the same structure without that carrier.", "At a charge of +1, it has 2 F at 1.16 Å, and one F atom has moved 0.8 Å towards it. At a charge of 0, with one unpaired electron and 88% of the atoms' spin on one Rh, it has 2 F at 1.13 to 1.19 Å, and one F atom has moved 0.9 Å towards it. At a charge of −1, it has 1 Rh at 1.50 Å, and one F atom has moved 1.1 Å away from it.", "At a charge of 0, DD-RSH-CAM leaves a force of 1.7 eV/Å, net of any in the perfect cell, on an atom, so that state might gain up to some tenths of an eV by relaxing. With self-interaction taken out, the study in r²SCAN traps an electron 1.22 eV from the conduction-band bottom, at a charge of 0. Methods can differ by half an eV or more on such a carrier, even on one structure.", "In the study in r²SCAN, the last electron at a charge of −1 is bound hardly more deeply, if at all, than one that traps itself in the perfect crystal, which gains 0.61 eV with its self-interaction avoided. So it may belong or pass to the host, and that charge may not be stable.", "The remaining notes are on the crystal's structure and ground state.", "The crystal's relaxation moved far from the starting structure."], "on_the_method": {"known_error": "This sort of defect wasn't checked systematically, but donors' levels deeper than 0.1 eV were 0.4 eV from measured ones on average, and anion vacancies' 0.2 eV."}}, "run_times": {"this_property": ["Our DFT code, r²SCAN DFPT permittivity and Born charges with their ground state (14 atoms, 147 k-points, further k-points of its own for the field's response): 83 s on 16 vCPUs (Intel Xeon).", "Our DFT code, RPA@r²SCAN dielectric matrix at one q-point with its ground state (14 atoms, 4 k-points, 733 empty bands, 150 eV screening cutoff): 16 s on 16 vCPUs (Intel Xeon).", "Our DFT code, DD-RSH-CAM single point (14 atoms, 98 k-points): 47 s on 16 vCPUs (AMD EPYC).", "Our DFT code, DD-RSH-CAM's screened stand-in single point with band energies (14 atoms, 98 k-points, bands at 2 k-points): 2.8 min on 16 vCPUs (Intel Xeon).", "Our DFT code, r²SCAN single point (14 atoms, 63 k-points): 5 s on 4 vCPUs (AMD EPYC).", "Our DFT code, HSE06 single point with band energies (14 atoms, 98 k-points, bands at 2 k-points): 72 s on 16 vCPUs (Intel Xeon).", "Our DFT code, r²SCAN single point with band energies (14 atoms, 128 k-points, bands at 4 k-points): 7 s on 4 vCPUs (AMD EPYC).", "Our DFT code, r²SCAN DFPT Γ-point phonons, permittivity and Born charges with their ground state (14 atoms, 147 k-points, further k-points of its own for the field's response): 86 s on 16 vCPUs (Intel Xeon).", "pydefect, finite-size charge corrections, 19 runs: 2 to 4 s each on 4 vCPUs, summing to 48 s.", "Its runs, timed or not, include those on the perfect crystal, and the semilocal search for the defect's structures."]}}